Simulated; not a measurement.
{"formula": "Tl2AuAsSe4", "space_group": "C2", "property": "Bader charges", "method": {"name": "r²SCAN+rVV10, with Bader's analysis of the density", "program": "our DFT code", "known_error": "In our tests on over 100 crystals, our DFT code's and VASP's mean charges of an element differed by 0.01 e in the median, and by about 0.3 e at most, in perchlorates, where our DFT code's match a calculation with all the electrons."}, "notes": ["Sites are numbered by element in the order of the structure's list, and are given only where an element's atoms differ by 0.05 e or more.", "A Bader charge is not an oxidation state: in a salt it's usually smaller, and in an alloy it also counts how the atoms share the space.", "Our own script averages the atoms' charges, and gives any maximum of the density on a bond between two like atoms of a non-metal or metalloid to those atoms.", "The values leave out spin–orbit coupling.", "The remaining notes are on the crystal's structure and ground state.", "Without spin–orbit coupling, a narrow gap in r²SCAN+rVV10 of a compound of Sb, Te, Hg or Tl can be too wide as well as too narrow."], "values": {"mean_charges_e": {"Tl": 0.58, "Au": 0.0, "As": 0.59, "Se": -0.44}, "charges_of_unlike_sites_e": {"Se1": -0.39, "Se2": -0.49}, "mean_basin_volumes_Å3": {"Tl": 31.3, "Au": 25.0, "As": 18.2, "Se": 30.6}}, "structure": {"cell": {"a": 10.55, "b": 7.972, "c": 7.504, "beta": 133.73}, "sites": [["Tl", "2a", 0, 0, 0], ["Tl", "2b", 0, 0.2187, 0.5], ["Au", "2a", 0, 0.6061, 0], ["As", "2b", 0, 0.7385, 0.5], ["Se", "4c", 0.1494, 0.5701, 0.4285], ["Se", "4c", 0.2188, 0.8867, 0.8584]], "relaxed_in": "r²SCAN+rVV10", "starting_structure": "a calculated one from the Alexandria database"}, "ground_state": {"method": "r²SCAN+rVV10", "program": "our DFT code", "energy_above_hull_meV_per_atom": 67, "magnetic_order": "none"}, "run_times": {"this_property": ["Our DFT code, r²SCAN+rVV10 single point with Bader charges (8 atoms, 180 k-points): 26 s on 4 vCPUs (AMD EPYC)."]}}